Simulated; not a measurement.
{"formula": "C6H16I2N2Pd", "space_group": "C2/c", "property": "band gap", "method": {"name": "HSE06, without phonons or spin–orbit coupling, but for the values that name the coupling", "program": "dft", "known_error": ""}, "notes": ["The change that spin–orbit coupling makes to the gap is from HSE06 made self-consistent with it."], "values": {"band_gap_eV": 2.68, "gap_type": "direct", "valence_top_at": "Γ", "conduction_bottom_at": "Γ", "least_direct_gap_eV": 2.68, "band_gap_with_spin_orbit_eV": 2.58, "least_direct_gap_with_spin_orbit_eV": 2.58}, "structure": {"cell": {"a": 7.847, "b": 14.751, "c": 10.377, "beta": 106.82}, "sites": [["N", "8f", 0.1696, 0.0881, 0.3507], ["H", "8f", 0.0236, 0.1722, 0.1084], ["H", "8f", 0.0949, 0.3466, 0.661], ["H", "8f", 0.1027, 0.4669, 0.6848], ["H", "8f", 0.1431, 0.2311, 0.3409], ["H", "8f", 0.1306, 0.0692, 0.542], ["H", "8f", 0.171, 0.4796, 0.4783], ["H", "8f", 0.1854, 0.3603, 0.4597], ["H", "8f", 0.2267, 0.3945, 0.8153], ["Pd", "4e", 0, 0.9809, 0.25], ["C", "8f", 0.0573, 0.171, 0.3218], ["C", "8f", 0.1792, 0.4043, 0.7067], ["C", "8f", 0.2401, 0.0785, 0.4981], ["I", "8f", 0.2174, 0.1461, 0.8746]], "relaxed_in": "r²SCAN+rVV10", "starting_structure": "a measured one from the Crystallography Open Database"}, "ground_state": {"method": "r²SCAN+rVV10", "program": "dft", "energy_above_hull_meV_per_atom": 138, "band_gap_eV": 1.91, "band_gap_with_spin_orbit_eV": 1.81, "magnetic_order": "none"}, "run_times": {"this_property": ["HSE06 single point with band energies (54 atoms, 18 k-points, bands at 4 k-points): 45 s on 32 vCPUs (Intel Xeon).", "HSE06 single point (54 atoms, 12 k-points): 31 s on 16 vCPUs (Intel Xeon).", "HSE06+SOC single point (54 atoms, 12 k-points): 2.2 min on 32 vCPUs (Intel Xeon).", "Together these used 1.7 vCPU-hours."]}}